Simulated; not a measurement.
{"formula": "LiGdCl4", "space_group": "I4_1/a", "property": "Mössbauer parameters", "of": {"nucleus": "155Gd"}, "method": {"name": "r²SCAN", "program": "dft", "known_error": "In our tests its isomer shifts missed 17 measured ones by 0.02 mm/s on average, of a range of 0.7."}, "notes": ["The parameters are for atoms at rest. Velocities are for the γ ray of 86.5 keV. The coupling is eQVzz, for the ground level's tabulated quadrupole moment Q of +1270 mb (Stone, IAEA, INDC(NDS)-0833, 2021).", "The isomer shift is against a source in SmPd₃, from the density at the nucleus by a straight line that is fitted to the measured shifts of 17 sites. Thirteen of those sites are in closely related silicides, and none is in an oxide. In our tests on three metals, Vzz was 0.4 to 1.6 times the measured one.", "Spin–orbit coupling is left out, which can move the gradients at and beside Gd. In our tests it moved some heavy elements' by next to nothing, and Bi's in Bi₂Se₃ by over half.", "The gradients are those of the magnetic state, whose order, uneven filling of the orbitals or slight distortion can give a site a gradient or an asymmetry that the structure's symmetry forbids.", "The remaining notes are on the crystal's structure and ground state.", "The gap of a halide in r²SCAN is typically 25 to 35% too narrow, by our tests.", "r²SCAN can choose the wrong magnetic order, or give one to a crystal that really has none."], "caution": "The crystal's structure or ground state is in some doubt; see the notes after the results.", "structure": {"origin_choice": 2, "cell": {"a": 6.465, "c": 13.201}, "sites": [["Li", "4a", 0, 0.25, 0.125], ["Gd", "4b", 0, 0.25, 0.625], ["Cl", "16f", 0.1702, 0.0322, 0.7952]], "relaxed_in": "r²SCAN", "starting_structure": "a measured one from the Crystallography Open Database"}, "values": {"sites": {"Gd": {"isomer_shift_mm_per_s": 0.62, "quadrupole_coupling_mm_per_s": -0.25, "Vzz_1e21_V_per_m2": -0.56, "asymmetry": 0, "Vzz_axis": "along c"}}}, "ground_state": {"method": "r²SCAN", "program": "dft", "energy_above_hull_meV_per_atom": 1, "magnetic_order": "ferromagnetic", "kind_of_order_is_decided_in_this_method": false}, "notes_on_the_results": {"notes": ["No hyperfine field is given, since in our tests at Eu and Gd its contact part was 3 to 8 times the whole measured field.", "The remaining notes are on the crystal's structure and ground state.", "Learned potentials relaxed some other structures of this formula and put them higher, and DFT didn't calculate them, so one may still be lower.", "The magnetic order is undecided, since the lowest states are too close to rank with confidence."]}, "run_times": {"this_property": ["r²SCAN single point with electric field gradients (12 atoms, 128 k-points, spin-polarised): 43 s on 4 vCPUs (AMD EPYC)."]}}